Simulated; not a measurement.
{"formula": "Pd6BeSb2", "space_group": "P-62m", "property": "electric field gradients and quadrupole couplings", "method": {"name": "r²SCAN", "program": "our DFT code", "known_error": "In our tests on 74 crystals, 83 quadrupole couplings of various elements lay typically 10% from the measured ones, and within 25% four times in five, though small ones can be far off."}, "notes": ["The gradients are for atoms at rest. Vzz is the tensor's principal value of largest size. A coupling is the size of eQVzz/h, for the isotope's tabulated quadrupole moment Q (Stone, IAEA, INDC(NDS)-0833, 2021). A site's number counts its element's sites in the structure's order.", "Spin–orbit coupling is left out, which can move the gradients at and beside Sb. In our tests it moved some heavy elements' by next to nothing, and Bi's in Bi₂Se₃ by over half."], "caution": "Some of these results are doubtful; see the notes after them.", "values": {"sites": {"Pd1": {"Vzz_1e21_V_per_m2": -4.3, "asymmetry": 0.08, "isotope": "105Pd", "quadrupole_coupling_size_MHz": 68.6, "highest_NQR_line_MHz": 20.6}, "Pd2": {"Vzz_1e21_V_per_m2": 1.34, "asymmetry": 0.74, "isotope": "105Pd", "quadrupole_coupling_size_MHz": 21.4, "highest_NQR_line_MHz": 5.9}, "Be": {"Vzz_1e21_V_per_m2": -0.1, "asymmetry": 0.0, "isotope": "9Be", "quadrupole_coupling_size_MHz": 0.132, "highest_NQR_line_MHz": 0.066}, "Sb": {"Vzz_1e21_V_per_m2": 11.0, "asymmetry": 0.0, "Vzz_axis": "along c", "isotope": "121Sb", "quadrupole_coupling_size_MHz": 145, "highest_NQR_line_MHz": 43.5}}}, "structure": {"cell": {"a": 6.852, "c": 3.478}, "sites": [["Pd", "3f", 0.3774, 0, 0], ["Pd", "3g", 0.7586, 0, 0.5], ["Be", "1a", 0, 0, 0], ["Sb", "2d", "1/3", "2/3", 0.5]], "relaxed_in": "r²SCAN", "starting_structure": "a calculated one from the Alexandria database"}, "ground_state": {"method": "r²SCAN", "program": "our DFT code", "energy_above_hull_meV_per_atom": 7, "magnetic_order": "none"}, "notes_on_the_results": {"notes": ["By Löwdin's projections, Sb's p orbital along the axis of Vzz holds 1.04 electrons, and the two across it 1.12 each on average. These counts move charge from anions to cations, so they compare only between sites with like neighbours, and to about 0.03 electron. In our tests an imbalance of under 0.2 electron followed the gradient poorly.", "The gradient at Pd1 and Pd2 is what is left of large parts that cancel. In our repeats of gradients over 0.3 × 10²¹ V/m² that passed our other checks, our DFT code's and VASP's sizes differed by over a quarter at 3 of 36 sites of Pd and 12 of 55 of Pt.", "At Pd1, Pd2 and Be, a coarser mesh of k-points may change the gradient by up to a quarter, or by 0.04 × 10²¹ V/m² where it is small."]}, "run_times": {"this_property": ["Our DFT code, r²SCAN single point with electric field gradients (9 atoms, 3,456 k-points): 34 s on 16 vCPUs (Intel Xeon).", "Our DFT code, r²SCAN single point with electric field gradients (9 atoms, 1,800 k-points): 72 s on 4 vCPUs (Intel Xeon).", "Our DFT code, r²SCAN single point (9 atoms, 896 k-points): 38 s on 4 vCPUs (Intel Xeon).", "Together these used 16 vCPU-minutes."]}}